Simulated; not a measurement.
{"series": "Guests making the same hops into vacancies of amorphous MoN, in which only the guest changes", "guest": "In", "host": "amorphous MoN", "what": "One In atom on a site of Mo, hopping into a vacancy of that site's element beside it. A real glass needn't diffuse by vacancies, which can close up, above all when it's warm.", "method": "Plane-wave PAW DFT in our DFT code, in neutral cells at the host's own lattice, with a Gaussian smearing of 0.1 eV and no vibrational terms. r²SCAN relaxed the atoms to about 0.025 eV/Å, and ran climbing-image elastic bands to 0.06, at the one k-point (¼, ¼, ¼) and without the program's default test that a top has only one unstable direction. Its energies are single points with a search for lower electronic states, on a shifted 2×2×2 mesh, with a smooth cutoff centred on 510 eV, and are extrapolated to no smearing. PBEsol and RPBE have the same structures, scaled to the host's volume in that functional, with no relaxation or search of their own, so a very low barrier can come out negative. They start from r²SCAN's state, or for a foreign guest from V to Ni afresh, with a moment on it.", "search": "The learned potential PET-MAD-S 1.6 tried 24 random vacancies, each with up to three of its nearest like atoms. 24 stayed open at both ends of a hop with a barrier, and each took its easiest such hop. r²SCAN ran 12 of them for the host's own atom, and these are among those that it confirmed. So they aren't a fair sample of all its sites, and probably favour that atom over a guest. A guest starts from that atom's band. The potential also relaxed three bowed paths for it, and r²SCAN ran the lowest that went another way, if that was about as low. Other neighbours' hops, and the vacancy's way back round the guest, weren't tried.", "definitions": "The substitution energy is that of exchanging a host atom for the guest, with both elements as reservoirs. It and the binding count from any lower state to which the host relaxed once its atom was put back (host_settled_by_eV). A vacancy's formation energy is against its own element too. The binding is positive where the guest makes the vacancy cheaper to form. The barrier is the path's top over its start. The activation over the host's own atom is the guest's barrier, less that atom's on the same hop and less the binding. An element's reference is its crystal, relaxed in each functional: body-centred tetragonal In; body-centred cubic Mo. A rate is (kT/h) exp(−barrier/kT), with that prefactor assumed, for a guest that is already at the start. It ignores the hop back, and so is no rate of diffusion. Neighbours lie within 0.45 Å of the sum of the two covalent radii. Charges and volumes are Bader's, and are null where the program warned of unstable basins at or beside the guest, and for Be, whose charges proved erratic. Moments are Hirshfeld's, and in a host that is otherwise no magnet a small one on the cell alone may be an artefact. atoms_near lists those within 3.6 Å of the guest, by their x, y and z from it in Å. band is at the one k-point, and gives each image's distance of the guest from its start in Å, and its energy in eV. Of the other bands, an unfinished one was usually stopped as too high, so its top is no saddle, and one to no well ends under 0.05 eV below its top. band's_warnings are the program's own codes. estimated_change_at_a_relaxed_volume_eV comes from the pressures and the bulk modulus, and isn't included in any value.", "lab_check": "This sort of host hasn't been checked. In metallic glasses, changes between guests in the main method's mean activation over the host's own atom missed those in measured activation energies of diffusion by 105% of their size.", "known_errors": "Sites differ, and one guest's barriers in one host scatter by a median 60% of their mean. A missed path leaves a barrier too high. Twice as many bowed paths from another seed moved 48 barriers by a mean of 0.000 eV (0.0% of their mean size). Going from the one k-point to the mesh moved 1309 barriers of voids and vacancies by a mean of 0.05 eV (5% of their mean size), and a 3×3×3 mesh then moved 16 voids' barriers by a mean of 0.02 eV (1% of their mean size). VASP's r²SCAN, on the same structures, differed from 23 barriers by a mean of 0.005 eV (0.5% of their mean size). The test of a top's order left 13 voids' barriers unchanged, 12 of them in metallic glasses. Three more, in trial cells of nitrides, gave no comparison, as the repeat found a lower start. No larger cell was tried.", "the_host": {"cells": "3 periodic cells with no surface, chosen from four or five for a low energy and no strong Bragg peak, though so small a cell can be partly ordered or demixed. Learned potentials quenched them from the melt (NEP89, under 1 GPa, at about 400 K/ps; PET-MAD-S 1.6 at about 200 K/ps), with springs to keep hot anions from pairing. The learned PET-MAD-S 1.6 annealed each briefly and kept whichever of 430 or more local disturbances, swaps of unlike atoms among them, lowered it, and r²SCAN relaxed it to about zero stress. Such a glass can still settle further, and a deposited film can be more porous, less pure or crystalline.", "atoms_in_a_cell": {"Mo": 56, "N": 56}, "in_r²SCAN_without_spin": {"density_g_cm3": 7.95, "one_cell's_rough_bulk_modulus_GPa": 240, "states_at_the_Fermi_level_per_eV_and_atom": 0.39, "mean_Bader_charges_e": {"Mo": 1.4, "N": -1.4}}}, "over_the_hops": {"on_Mo_sites": {"substitution_energy_eV": {"count": 4, "mean": {"r²SCAN": 2.32, "PBEsol": 2.5, "RPBE": 2.47}, "r²SCAN's_range": [1.42, 2.95], "r²SCAN's_standard_error": 0.36, "methods'_agreement_beyond_0.05_eV": {"on_each_member's_sign": {"agree": 4, "disagree": 0}, "on_each_pair's_order": {"agree": 5, "disagree": 1}}}, "binding_to_the_vacancy_eV": {"count": 2, "mean": {"r²SCAN": 1.18, "PBEsol": 1.11, "RPBE": 1.09}, "r²SCAN's_range": [0.72, 1.64], "r²SCAN's_standard_error": 0.46, "methods'_agreement_beyond_0.05_eV": {"on_each_member's_sign": {"agree": 2, "disagree": 0}, "on_each_pair's_order": {"agree": 1, "disagree": 0}}}, "barrier_eV": {"count": 4, "mean": {"r²SCAN": 0.48, "PBEsol": 0.56, "RPBE": 0.5}, "r²SCAN's_range": [0.27, 0.62], "r²SCAN's_standard_error": 0.08, "methods'_agreement_beyond_0.05_eV": {"on_each_member's_sign": {"agree": 4, "disagree": 0}, "on_each_pair's_order": {"agree": 4, "disagree": 0, "too_close_to_tell": 2}}}, "activation_over_the_host's_own_atom_eV": {"count": 2, "mean": {"r²SCAN": -2.3, "PBEsol": -2.18, "RPBE": -2.21}, "r²SCAN's_range": [-2.36, -2.24], "r²SCAN's_standard_error": 0.06, "methods'_agreement_beyond_0.05_eV": {"on_each_member's_sign": {"agree": 2, "disagree": 0}, "on_each_pair's_order": {"agree": 0, "disagree": 1}}}}}, "hops": [{"hop": 1, "cell": 1, "between_sites_of": "Mo", "no_binding": "Beside the vacancy the guest led to an arrangement that is lower for the host's own atom too, and that gain would count as binding.", "doubts": ["Some of these results are doubtful; see the notes after them."], "barrier_eV": {"r²SCAN": 0.59, "PBEsol": 0.76, "RPBE": 0.71}, "end_over_start_eV": {"r²SCAN": -0.15, "PBEsol": -0.1, "RPBE": -0.21}, "substitution_energy_eV": {"r²SCAN": 2.95, "PBEsol": 3.13, "RPBE": 3.15}, "barrier_of_the_host's_own_atom_eV": {"r²SCAN": 0.97, "PBEsol": 1.08, "RPBE": 1.12}, "vacancy's_formation_energy_with_no_guest_eV": {"PBEsol": 2.92, "RPBE": 2.32}, "log10_of_the_hop's_rate_per_s": {"100 °C": {"r²SCAN": 5.0, "PBEsol": 2.7, "RPBE": 3.3, "spread": 2.3}, "400 °C": {"r²SCAN": 8.8, "PBEsol": 7.5, "RPBE": 7.9, "spread": 1.3}}, "in_r²SCAN": {"with_no_vacancy": {"distance_from_the_site_Å": 0.1, "neighbours": {"Mo": {"count": 10, "shortest_Å": 2.75, "mean_Å": 3.0}, "N": {"count": 4, "shortest_Å": 2.13, "mean_Å": 2.32}}, "charge_e": 0.94, "volume_Å³": 13.6, "moment_μB": 0.0}, "at_the_start": {"neighbours": {"Mo": {"count": 8, "shortest_Å": 2.69, "mean_Å": 3.01}, "N": {"count": 4, "shortest_Å": 2.22, "mean_Å": 2.39}}, "charge_e": 0.89, "volume_Å³": 15.2, "moment_μB": 0.0, "atoms_near": "N 0.56 1.99 -0.80; N 1.73 -0.84 -1.19; N 0.84 -1.81 1.54; N -1.39 -2.01 -0.70; Mo -2.66 -0.37 -0.13; Mo 0.78 0.11 2.60; Mo -0.93 1.59 -2.18; Mo 2.63 -1.13 0.75; N -2.45 1.54 -0.96; N 0.56 2.12 2.13; Mo 1.95 2.30 0.67; Mo 0.83 -0.48 -3.05; Mo -1.60 -1.28 -2.56; Mo -0.80 -3.05 1.02; N -2.19 -1.76 1.86; Mo -1.98 -0.11 2.89"}, "at_the_top": {"neighbours": {"Mo": {"count": 8, "shortest_Å": 2.69, "mean_Å": 3.0}, "N": {"count": 4, "shortest_Å": 2.24, "mean_Å": 2.4}}, "charge_e": 0.88, "volume_Å³": 15.0, "moment_μB": 0.0, "cell's_moment_μB": 0.6, "atoms_near": "N 0.63 1.99 -0.80; N 1.69 -0.96 -1.25; N 0.78 -1.84 1.55; N -1.48 -1.96 -0.70; Mo -2.67 -0.31 -0.10; Mo 0.70 0.08 2.60; Mo -0.92 1.62 -2.08; Mo 2.54 -1.08 0.72; N -2.31 1.61 -0.80; N 0.48 2.07 2.13; Mo 1.94 2.36 0.74; Mo 0.75 -0.45 -3.04; Mo -1.76 -1.16 -2.55; Mo -0.92 -3.04 0.98; N -2.19 -1.75 1.91; Mo 0.00 -3.01 -1.92; Mo 3.14 0.81 -1.55"}, "moving_most_across_the_top": "Mo, 3.6 Å from the guest", "at_the_end": {"neighbours": {"Mo": {"count": 10, "shortest_Å": 2.79, "mean_Å": 3.09}, "N": {"count": 3, "shortest_Å": 2.13, "mean_Å": 2.19}}, "charge_e": 1.09, "volume_Å³": 14.5, "moment_μB": 0.0}, "jump_Å": 2.39, "neighbours_left_behind": 8, "other_atoms_that_moved_over_1_Å": ["Mo 1.2"], "band": [[0.0, 0.0], [0.0, 0.25], [0.0, 0.51], [0.1, 0.44], [0.1, 0.54], [0.1, 0.17], [0.1, 0.3], [0.7, 0.4], [1.4, 0.23], [2.0, 0.03], [2.4, -0.23]], "moved_with_spin": false, "rise_in_the_cell's_pressure_from_start_to_top_GPa": -0.5, "estimated_change_at_a_relaxed_volume_eV": {"barrier": -0.01}}, "notes_on_the_results": {"doubts": ["The motion across the top is chiefly that of other atoms, so the barrier of the hopping atom's own step may differ."]}}, {"hop": 2, "cell": 1, "between_sites_of": "Mo", "doubts": ["Some of these results are doubtful; see the notes after them."], "barrier_eV": {"r²SCAN": 0.46, "PBEsol": 0.65, "RPBE": 0.41}, "end_over_start_eV": {"r²SCAN": 0.41, "PBEsol": 0.62, "RPBE": 0.37}, "substitution_energy_eV": {"r²SCAN": 2.84, "PBEsol": 3.23, "RPBE": 3.02}, "binding_to_the_vacancy_eV": {"r²SCAN": 1.64, "PBEsol": 1.68, "RPBE": 1.54}, "activation_over_the_host's_own_atom_eV": {"r²SCAN": -2.36, "PBEsol": -2.13, "RPBE": -2.3}, "barrier_of_the_host's_own_atom_eV": {"r²SCAN": 1.17, "PBEsol": 1.1, "RPBE": 1.17}, "vacancy's_formation_energy_with_no_guest_eV": {"r²SCAN": 1.93, "PBEsol": 2.22, "RPBE": 1.52}, "log10_of_the_hop's_rate_per_s": {"100 °C": {"r²SCAN": 6.7, "PBEsol": 4.1, "RPBE": 7.4, "spread": 3.3}, "400 °C": {"r²SCAN": 9.7, "PBEsol": 8.3, "RPBE": 10.1, "spread": 1.8}}, "in_r²SCAN": {"with_no_vacancy": {"distance_from_the_site_Å": 0.1, "neighbours": {"Mo": {"count": 6, "shortest_Å": 2.86, "mean_Å": 3.05}, "N": {"count": 6, "shortest_Å": 2.12, "mean_Å": 2.23}}, "charge_e": 1.7, "volume_Å³": 11.3, "moment_μB": 0.0}, "at_the_start": {"neighbours": {"Mo": {"count": 5, "shortest_Å": 3.04, "mean_Å": 3.17}, "N": {"count": 5, "shortest_Å": 2.17, "mean_Å": 2.23}}, "charge_e": 1.71, "volume_Å³": 13.0, "moment_μB": 0.0, "atoms_near": "N -1.70 0.67 1.17; N 1.09 -1.69 0.86; N 1.65 1.44 -0.17; N -0.50 1.17 -1.82; N -1.47 -1.68 -0.83; N 1.71 -1.29 -1.66; Mo -2.77 -1.10 0.60; Mo 2.87 -1.17 0.08; Mo 0.07 -2.52 -1.87; N 0.40 2.07 2.46; Mo -1.37 2.55 1.45; Mo 1.09 2.54 -1.89; Mo 1.35 3.00 0.98"}, "at_the_top": {"neighbours": {"Mo": {"count": 4, "shortest_Å": 3.06, "mean_Å": 3.12}, "N": {"count": 4, "shortest_Å": 2.1, "mean_Å": 2.2}}, "charge_e": 1.62, "volume_Å³": 14.5, "moment_μB": 0.0, "atoms_near": "N -1.99 0.61 0.23; N 0.96 -1.89 0.00; N 1.40 1.32 -1.05; N 0.13 1.86 1.53; N -1.66 -1.76 -1.74; N 0.78 -0.98 2.76; Mo -1.63 2.54 0.51; N -0.71 1.07 -2.82; Mo 2.70 -1.29 -0.80; Mo 1.08 2.92 0.08; Mo -2.95 -1.19 -0.32; N 1.54 -1.39 -2.49; Mo 1.98 -2.20 1.69; N -2.65 -1.88 1.40"}, "moving_most_across_the_top": "the guest", "at_the_end": {"neighbours": {"Mo": {"count": 5, "shortest_Å": 3.1, "mean_Å": 3.16}, "N": {"count": 5, "shortest_Å": 2.13, "mean_Å": 2.26}}, "charge_e": 1.63, "volume_Å³": 14.2, "moment_μB": 0.0}, "jump_Å": 1.43, "neighbours_left_behind": 4, "other_atoms_that_moved_over_1_Å": [], "band": [[0.0, 0.0], [0.0, 0.02], [0.0, 0.05], [0.1, 0.08], [0.3, 0.25], [0.5, 0.37], [0.7, 0.5], [0.9, 0.52], [1.1, 0.51], [1.3, 0.47], [1.4, 0.46]], "moved_with_spin": false, "rise_in_the_cell's_pressure_from_start_to_top_GPa": 0.5, "estimated_change_at_a_relaxed_volume_eV": {"barrier": -0.01}}, "notes_on_the_results": {"doubts": ["The end lies under 0.05 eV below the top, on the band or in the single points, so the guest may fall straight back."]}}, {"hop": 3, "cell": 2, "between_sites_of": "Mo", "doubts": ["Some of these results are doubtful; see the notes after them."], "barrier_eV": {"r²SCAN": 0.27, "PBEsol": 0.18, "RPBE": 0.18}, "end_over_start_eV": {"r²SCAN": 0.27, "PBEsol": 0.18, "RPBE": 0.18}, "substitution_energy_eV": {"r²SCAN": 1.42, "PBEsol": 1.47, "RPBE": 1.55}, "binding_to_the_vacancy_eV": {"r²SCAN": 0.72, "PBEsol": 0.55, "RPBE": 0.64}, "activation_over_the_host's_own_atom_eV": {"r²SCAN": -2.24, "PBEsol": -2.24, "RPBE": -2.12}, "barrier_of_the_host's_own_atom_eV": {"r²SCAN": 1.79, "PBEsol": 1.87, "RPBE": 1.65}, "vacancy's_formation_energy_with_no_guest_eV": {"r²SCAN": 1.06, "PBEsol": 1.34, "RPBE": 0.83}, "log10_of_the_hop's_rate_per_s": {"100 °C": {"r²SCAN": 9.2, "PBEsol": 10.5, "RPBE": 10.5, "spread": 1.3}, "400 °C": {"r²SCAN": 11.1, "PBEsol": 11.8, "RPBE": 11.8, "spread": 0.7}}, "host_settled_by_eV": {"r²SCAN": 0.22}, "in_r²SCAN": {"with_no_vacancy": {"distance_from_the_site_Å": 0.3, "neighbours": {"Mo": {"count": 9, "shortest_Å": 2.69, "mean_Å": 3.08}, "N": {"count": 3, "shortest_Å": 2.18, "mean_Å": 2.32}}, "charge_e": 0.78, "volume_Å³": 15.5, "moment_μB": 0.0}, "at_the_start": {"neighbours": {"Mo": {"count": 7, "shortest_Å": 2.84, "mean_Å": 3.14}, "N": {"count": 3, "shortest_Å": 2.28, "mean_Å": 2.42}}, "charge_e": 0.81, "volume_Å³": 17.8, "moment_μB": 0.0}, "at_the_top": {"neighbours": {"Mo": {"count": 6, "shortest_Å": 2.83, "mean_Å": 2.98}, "N": {"count": 3, "shortest_Å": 2.37, "mean_Å": 2.42}}, "charge_e": 0.84, "volume_Å³": 17.6, "moment_μB": 0.0, "cell's_moment_μB": 0.1}, "moving_most_across_the_top": "the guest", "at_the_end": {"neighbours": {"Mo": {"count": 6, "shortest_Å": 2.83, "mean_Å": 2.98}, "N": {"count": 3, "shortest_Å": 2.37, "mean_Å": 2.42}}, "charge_e": 0.84, "volume_Å³": 17.6, "moment_μB": 0.0, "cell's_moment_μB": 0.1}, "jump_Å": 1.43, "neighbours_left_behind": 6, "other_atoms_that_moved_over_1_Å": [], "band": [[0.0, 0.0], [0.1, 0.01], [0.2, 0.03], [0.3, 0.08], [0.5, 0.13], [0.6, 0.19], [0.8, 0.23], [0.9, 0.26], [1.1, 0.27], [1.3, 0.28], [1.4, 0.28]], "band's_warnings": ["barrier_unreliable"], "moved_with_spin": false, "rise_in_the_cell's_pressure_from_start_to_top_GPa": 0.16, "estimated_change_at_a_relaxed_volume_eV": {"barrier": 0.0}}, "notes_on_the_results": {"doubts": ["The end lies under 0.05 eV below the top, on the band or in the single points, so the guest may fall straight back."]}}, {"hop": 4, "cell": 3, "between_sites_of": "Mo", "no_binding": "The guest's places with and without the vacancy are 1.0 Å apart, so the difference between two sites might count as binding.", "doubts": ["At the start, the guest lies over 1 Å from its place in the hop of the host's own atom."], "barrier_eV": {"r²SCAN": 0.62, "PBEsol": 0.66, "RPBE": 0.72}, "end_over_start_eV": {"r²SCAN": -0.24, "PBEsol": -0.1, "RPBE": -0.25}, "substitution_energy_eV": {"r²SCAN": 2.08, "PBEsol": 2.16, "RPBE": 2.19}, "barrier_of_the_host's_own_atom_eV": {"r²SCAN": 1.16, "PBEsol": 1.19, "RPBE": 1.07}, "vacancy's_formation_energy_with_no_guest_eV": {"PBEsol": 1.6, "RPBE": 0.71}, "log10_of_the_hop's_rate_per_s": {"100 °C": {"r²SCAN": 4.5, "PBEsol": 3.9, "RPBE": 3.2, "spread": 1.3}, "400 °C": {"r²SCAN": 8.5, "PBEsol": 8.2, "RPBE": 7.8, "spread": 0.7}}, "in_r²SCAN": {"with_no_vacancy": {"distance_from_the_site_Å": 1.0, "neighbours": {"Mo": {"count": 9, "shortest_Å": 2.76, "mean_Å": 3.08}, "N": {"count": 2, "shortest_Å": 2.24, "mean_Å": 2.37}}, "charge_e": 0.7, "volume_Å³": 16.6, "moment_μB": 0.0}, "at_the_start": {"neighbours": {"Mo": {"count": 3, "shortest_Å": 2.83, "mean_Å": 2.98}, "N": {"count": 3, "shortest_Å": 2.08, "mean_Å": 2.26}}, "charge_e": 1.17, "volume_Å³": 16.6, "moment_μB": 0.0, "atoms_near": "N 0.79 -0.21 1.92; N -1.72 -1.01 -1.08; N 0.98 -1.68 -1.45; Mo -0.20 2.78 -0.52; N 1.19 2.30 1.18; N -0.14 0.70 -2.80; Mo -2.06 0.98 -1.86; Mo -0.59 -1.24 -2.84; N -1.99 0.78 2.43; N 2.95 0.77 -1.23; N -2.47 2.33 -0.21; Mo 1.56 1.70 -2.51; N -2.33 -1.97 1.59; Mo 1.37 -3.17 -0.15; Mo -3.20 -1.34 -0.02; Mo -0.44 0.53 3.45; Mo 2.13 1.06 2.66"}, "at_the_top": {"neighbours": {"Mo": {"count": 4, "shortest_Å": 2.94, "mean_Å": 3.15}, "N": {"count": 5, "shortest_Å": 2.09, "mean_Å": 2.25}}, "charge_e": 1.65, "volume_Å³": 13.7, "moment_μB": 0.0, "cell's_moment_μB": 0.7}, "moving_most_across_the_top": "Mo, 2.9 Å from the guest", "at_the_end": {"neighbours": {"Mo": {"count": 4, "shortest_Å": 2.9, "mean_Å": 3.09}, "N": {"count": 5, "shortest_Å": 2.14, "mean_Å": 2.23}}, "charge_e": 1.71, "volume_Å³": 13.4, "moment_μB": 0.0}, "jump_Å": 1.63, "neighbours_left_behind": 2, "other_atoms_that_moved_over_1_Å": ["Mo 1.3"], "band": [[0.0, 0.0], [0.5, 0.09], [1.1, 0.17], [1.4, 0.23], [1.5, 0.63], [1.6, 0.28], [1.6, 0.21], [1.6, 0.07], [1.6, -0.05], [1.6, -0.17], [1.6, -0.23]], "other_bands'_tops_eV": ["0.63"], "moved_with_spin": false, "rise_in_the_cell's_pressure_from_start_to_top_GPa": 0.26, "estimated_change_at_a_relaxed_volume_eV": {"barrier": 0.0}}, "notes_on_the_results": {"doubts": ["At the end, a host atom lies over 1 Å from its place in the hop of the host's own atom."]}}], "run_times": ["r²SCAN relaxations and elastic bands in our DFT code, for a hop into a vacancy, 8 runs (111 atoms): 31 to 77 s each on one H100.", "searches for lower electronic states, and single points in r²SCAN, PBEsol and RPBE, in our DFT code, 6 runs (111 to 112 atoms): 28 to 104 s each on one H200.", "a search for paths on the learned potential PET-MAD-S 1.6, 4 runs (111 atoms): 83 to 545 s each on 4 vCPUs (AMD EPYC, Intel Xeon).", "searches for lower electronic states, and single points in r²SCAN, PBEsol and RPBE, in our DFT code, 10 runs (111 to 112 atoms): 31 to 121 s each on one H100.", "r²SCAN relaxations in our DFT code, of a guest on the host's site, 4 runs (112 atoms): 121 to 494 s each on 8 vCPUs (AMD EPYC, Intel Xeon).", "r²SCAN relaxation of an element's crystal in our DFT code, 2 runs (1 atoms): 9 to 19 s each on 8 vCPUs (AMD EPYC).", "PBEsol relaxation of an element's crystal in our DFT code, 2 runs (1 atoms): 7 to 16 s each on 8 vCPUs (AMD EPYC).", "RPBE relaxation of an element's crystal in our DFT code, 2 runs (1 atoms): 6 to 20 s each on 8 vCPUs (AMD EPYC)."]}